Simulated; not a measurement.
{"formula": "CaCuF6", "space_group": "P-1", "property": "lattice thermal conductivity", "of": {"temperature_K": 300}, "method": {"name": "harmonic phonons by finite displacements in r²SCAN", "program": "Our DFT code for the forces and phonopy 4.13 for the interpolation, with our own scripts for the force constants and sums", "known_error": "In our tests of r²SCAN, 11 of 136 crystals with a measured structure had an imaginary mode, and in 7 crystals whose lowest mode was at 20i to 73i cm⁻¹, VASP's lay within 9 cm⁻¹ of it."}, "notes": ["Wavevectors q are in the reciprocal axes of the conventional cell.", "The remaining notes are on the crystal's structure and ground state.", "r²SCAN can choose the wrong magnetic order, or give one to a crystal that really has none."], "caution": "The crystal's structure or ground state is in some doubt; see the notes after the results.", "structure": {"cell": {"a": 4.408, "b": 5.043, "c": 5.298, "alpha": 96.17, "beta": 113.47, "gamma": 105.85}, "sites": [["Ca", "1a", 0, 0, 0], ["Cu", "1g", 0, 0.5, 0.5], ["F", "2i", 0.1262, 0.6838, 0.2642], ["F", "2i", 0.2224, 0.2672, 0.4718], ["F", "2i", 0.3914, 0.7631, 0.83]], "relaxed_in": "r²SCAN", "starting_structure": "a calculated one from the Alexandria database"}, "values": {"conductivity_W_per_m_K": null}, "ground_state": {"method": "r²SCAN", "program": "our DFT code", "energy_above_hull_meV_per_atom": 60, "magnetic_order": "antiferromagnetic"}, "notes_on_the_results": {"notes": ["No conductivity was calculated, since the Boltzmann equation needs every phonon to be real.", "There are imaginary modes at 2 of the 8 wavevectors that were calculated. The lowest calculated mode is 39i cm⁻¹ at q = (1/2, 1/2, 0). It has 65% of its kinetic energy on F and 35% on Ca. So the crystal would distort at 0 K, unless zero-point motion prevents it. Heat can make such a structure stable, which harmonic phonons can't show.", "The remaining notes are on the crystal's structure and ground state.", "The crystal's relaxation began in space group R-3 with 8 atoms in the primitive cell, and didn't keep that symmetry.", "Without a U, the gap in r²SCAN of a compound with moments on an open d shell can be several times too narrow."]}, "run_times": {"this_property": ["Our DFT code, r²SCAN single point, 124 runs (spin-polarised): from 28 s (16 atoms, 320 k-points) to 3.8 min (32 atoms, 160 k-points) on 16 vCPUs, summing to 2.6 h.", "Our DFT code, PBEsol+U single point, 4 runs (16 atoms, spin-polarised): from 13 s (36 k-points, light settings) to 25 s (48 k-points) on 4 vCPUs (Intel Xeon), summing to 67 s.", "Our DFT code, PBEsol+U single point, 2 runs (16 atoms, spin-polarised): 16 s (240 k-points) and 17 s (288 k-points) on 16 vCPUs (AMD EPYC).", "Our DFT code, PBEsol+U search for the lowest filling of the orbitals, 2 runs (16 atoms, 18 k-points, spin-polarised, light settings): 13 to 18 s each on 4 vCPUs (Intel Xeon).", "Our DFT code, PBEsol+U relaxation (16 atoms, 100 k-points, spin-polarised, 11 steps): 33 s on 16 vCPUs (AMD EPYC).", "Our DFT code, PBEsol+U single point with band energies, 2 runs (16 atoms, 240 k-points, spin-polarised): 16 s (bands at 44 k-points) and 32 s (bands at 305 k-points) on 16 vCPUs (AMD EPYC).", "Our DFT code, PBEsol+U DFPT permittivity and Born charges with their ground state (16 atoms, 240 k-points, further k-points of its own for the field's response, spin-polarised): 96 s on 16 vCPUs (AMD EPYC).", "phonopy, phonon spectrum and thermal properties from given force constants (8 atoms): 4 s on 4 vCPUs (AMD EPYC).", "phonopy, phonon density of states from given force constants (8 atoms): 3 s on 4 vCPUs (AMD EPYC).", "Together these used 43 vCPU-hours."]}}